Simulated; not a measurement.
{"defect": "interstitial H", "place": "3.3 Å into the amorphous Si₃N₄ from interface 1, Si(111) under Si₃N₄", "stack": "Si₃N₄ on Si(111)", "series": ["interstitial H in a stack of Si₃N₄ on Si(111), by its depth at interface 1, Si(111) under Si₃N₄"], "model": "The clean cell has 280 atoms and is 11.5 × 13.3 Å in the plane. It repeats 15 Å of Si and 12 Å of amorphous Si₃N₄, with no vacuum. In the plane the Si has r²SCAN's lattice constant (a = 5.444 Å). The film is one small network of about 2.8 g/cm³, which stands in for the glass. 15% of its atoms are H, which its band edges and permittivity leave out. The channel's atoms with one, two and three bonds to N number 11, 0 and 0 at interface 1, and 11, 0 and 0 at interface 2. The cell has one twofold N atom and one fourfold N atom. The cell is one of 48 networks that were annealed by switching bonds under a model of springs, with 25 H atoms on chosen sorts of site. The learned potential PET-MAD relaxed the lowest, and r²SCAN chose among eight for a low energy, a clean gap, a small field in the channel and a usual density. The cell was aged until 47 anneals and pushes with PET-MAD proposed nothing that r²SCAN put 0.01 eV lower. r²SCAN then relaxed its atoms and its period. A real interface has many local structures, and this is only one.", "method": "Plane-wave PAW DFT in our DFT code, with waves that fade out about a cutoff of 510 eV and end at 561, the one k-point (¼, ¼, ¼) and 0.01 eV of Gaussian smearing. The meta-GGA r²SCAN and the screened hybrid HSE06 each relaxed all the atoms, at a fixed lattice. The learned potential PET-MAD, which knows no charge, relaxed 70 starts near this site and proposed 24 forms. Rough neutral single points, and then the relaxed states' orbitals, suggested which charges could be stable with the Fermi level between about -1.5 and 2.7 eV on HSE06's scale below. No charge past ±4 was tried, nor past ±2 in a cell that differs from the clean one only by an O atom or an added H. r²SCAN relaxed the likeliest forms, and some that were built by rule, with the charge +1, 0 or −1. In each charge that it held, it also relaxed any new form among the lowest two that another learned potential found from those forms and 32 or more distortions. That search had two rounds, whose starts and forms are counted together, repeats included. The second had more and other distortions, and handed up to twice as many forms to r²SCAN. HSE06 relaxed the lowest of them and further starts, with the charge +1 or −1. Each charge's lowest state was then solved again, in every functional, with a free spin and a search for lower electronic states. A charge counts only if it stays at the defect. Its periodic images are removed by this study's own solution of Komsa and Pasquarello's model, with a Gaussian charge and a fitted dipole between layers of calculated permittivity, lined up at the far atoms. As a check, HSE06 relaxed each state again in a cell of twice the area, without that search. A layer's band edges are calculated apart, in the same functional on a k-mesh, and lined up by the potential at its inner atoms. They are the bulk material's, and lack a thin layer's confinement, though a monolayer's are those of the lone sheet. A crystal's have r²SCAN's shift from spin–orbit coupling, which nothing else has, and a glass's lie in the tails of its bands. No energy has vibrations or temperature.", "known_errors": "Against 10 measured levels of dangling bonds at Si and SiC under SiO₂, HSE06 was 0.58 eV off on average (28% of the gap). That failed our check, as it did no better between like cases than predicting no change. On Si its +1/0 levels were on average 0.31 eV too low (28%), and its 0/−1 levels 0.13 eV too high (12%). On SiC those of a C adatom over a second-layer C, which may not be the measured centre, were 2.01 eV too high (62%). Against 46 measured levels of main-group defects in bulk crystals, placed in the middle of such stacks' channels, HSE06 gave a value for 43, and was 0.13 eV off on average (7% of the gap). That missed our marks, but beat predicting no change between like cases. Against 24 measured levels of transition metals placed likewise, HSE06 was 0.18 eV off on average (13% of the gap). That passed our check. Against 9 measured levels in insulators, which are less surely assigned, HSE06 gave a value for 7, and was 0.54 eV off on average (8% of the insulator's calculated gap), mostly too low. That missed our marks, but beat predicting no change between like cases. Against 36 measured valence offsets at insulators, HSE06 was 0.73 eV off on average (36% of their size), mostly too low. That missed our marks, but beat predicting no change between like cases. HSE06's isotropic hyperfine couplings were a median of 22% from 9 measured ones. That missed our marks, but beat predicting no change between like cases. This stack's HSE06 barrier for holes from Si into amorphous Si₃N₄, as a mean over its interfaces, is 0.50 eV (26%) under the median of 5 laboratories' measurements. This stack's HSE06 barrier for electrons from the valence edge of Si into amorphous Si₃N₄, as a mean over its interfaces, is 0.13 eV (4%) under one laboratory's measurement. At the nitride's K centre (a dangling bond on Si with three N behind it), HSE06 had the neutral's spin on that Si, as measured, at 6 of 6 sites, and the measured negative U at 2 of 6 sites (with no value at 1). The mean of its two levels was 1.22 eV too low (27% of the gap). This is no independent check. A 4×4 k-mesh moved r²SCAN's formation energies of seven defects by up to 0.03 eV (about 1%) in a stack on Si that is 12 Å wide, and a Si vacancy's by 0.18 eV (about 5%) in one of 11 Å. The search for forms had one round unless the method says two, and it can miss a lower one, above all in a glass. After one round, a harder search put some charge over 0.1 eV lower in r²SCAN in 18 of 70 random defects, by 0.55 eV on average (19% of those formation energies) and up to 1.3. After two, a third round did so in 8 of 50 others, by 0.47 eV on average (23% of those formation energies) and up to 1.0. A state with fewer than two unpaired electrons had our DFT code's light search for lower electronic states, and its standard one lowered none of 180 such states. In 139 defects, VASP's r²SCAN levels on the same structures differed by 0.02 eV on average (0.8% of the first layer's HSE06 gap).", "notes": ["The defect may have further levels in its own layer's wider gap, since a charge whose orbital lies in the bands of Si can't be kept on it here.", "At a level outside the gap of Si, one of the two charges would in time give its carrier to those bands. It stays at the defect here, since this thin cell's gap is wider or its own atoms hold it."], "conventions": "Edges, levels and orbitals count from each functional's own valence edge of Si, where that layer comes nearest to the defect. A formation energy has the Fermi level there, and exchanges atoms with H₂ molecules. Atoms keep their numbers in the clean stack. The near atoms' places count from the defect's centre, with z across the layers. Each is at its periodic image nearest that, so a bond may cross the cell's edge. An IAO charge is an atom's charge in our DFT code's intrinsic atomic orbitals. A distortion includes any shift of whole layers against each other, which so small a cell can exaggerate.", "band_edges_eV": {"HSE06": {"Si": {"valence": 0.0, "conduction": 1.13}, "amorphous Si₃N₄": {"valence": -1.48, "conduction": 2.97}}, "HISS": {"Si": {"valence": 0.0, "conduction": 1.41}, "amorphous Si₃N₄": {"valence": -1.76, "conduction": 3.51}}, "TASK": {"Si": {"valence": 0.0, "conduction": 1.0}, "amorphous Si₃N₄": {"valence": -1.37, "conduction": 3.14}}, "r²SCAN": {"Si": {"valence": 0.0, "conduction": 0.76}, "amorphous Si₃N₄": {"valence": -1.14, "conduction": 2.42}}, "G₀W₀ from HSE06, in the bulk crystal, on HSE06's scale, with no like correction to the defect's levels": {"known_error": "G₀W₀'s edges aren't shown to be better than the hybrids'. It has no vertex terms or vibrations, its gap of Si is 1.41 eV, or 26% over the 1.12 measured at room temperature, and a start from r²SCAN made seven crystals' gaps 6 to 15% narrower.", "Si": {"valence": -0.55, "conduction": 0.86}}}, "lowest held charges as the Fermi level rises through the gap of Si": {"HSE06": ["+1"], "HISS": ["+1", "−1"], "TASK": ["+1", "−1"], "r²SCAN": ["+1"]}, "charge_transition_levels": [{"charges": "+1/−1", "eV": {"HSE06": 1.25, "HISS": 1.4, "TASK": 0.81, "r²SCAN": 0.9}, "against Si": {"over the conduction edge": ["HSE06", "r²SCAN"], "in the gap": ["HISS", "TASK"]}, "in_HSE06": {"both_charges_can_be_the_lowest": true, "mass_weighted_distortion_angstrom_root_u": 5.6, "note": "The two charges differ in their bonds, so the distortion and any relaxation energy include that rebonding, which may have a barrier.", "from the edges of Si, eV": {"over_valence": 1.25, "under_conduction": -0.12}, "from the edges of amorphous Si₃N₄, eV": {"over_valence": 2.72, "under_conduction": 1.72}, "eV in a cell of twice the area": 1.24}}], "charge_states": [{"charge": "+1", "formation_energy_eV": {"HSE06": -0.34, "HISS": -0.5, "r²SCAN": 0.0}, "in_HSE06": {"net_spin_moment_mu_B": 0, "atoms": [{"atom": "H281", "bonds_angstrom": {"N139": 1.028}, "iao_charge": 0.32}], "new_bonds_angstrom": {"N139–H281": 1.03}, "largest_move_of_a_host_atom_angstrom": {"within 5 Å": 0.19, "beyond": 0.05}, "included_correction_for_periodic_images_eV": 0.12, "near_atoms_angstrom": {"H281": [0.0, 0.0, 0.0], "N139": [0.91, -0.37, -0.29], "H140": [0.74, -1.34, -0.6], "N220": [-1.62, 1.47, -0.1], "Si217": [1.82, -0.48, 1.29], "Si205": [1.65, 0.76, -1.53], "Si186": [-1.37, 1.23, -1.84], "N252": [-1.47, 0.11, 2.22], "N242": [1.45, 0.95, 2.15], "Si209": [-2.59, 0.45, 0.92], "N225": [0.32, 1.58, -2.3], "N237": [-1.63, -0.45, -2.33], "N247": [1.04, -1.74, 2.05], "Si214": [-0.48, -1.2, 2.74], "N259": [2.55, 1.67, -0.42], "Si183": [1.8, 2.31, 1.08], "Si178": [-1.11, 3.04, 0.58]}}, "change of HSE06's formation energy in a cell of twice the area, eV": 0.0, "higher_forms_without_the_electronic_search": {"r²SCAN": [{"eV_higher": 0.35, "net_spin_moment_mu_B": 0, "new_bonds_angstrom": {"N220–H281": 1.05}}, {"eV_higher": 0.66, "net_spin_moment_mu_B": 0, "new_bonds_angstrom": {"N242–H281": 1.04}}, {"eV_higher": 0.75, "net_spin_moment_mu_B": 0, "new_bonds_angstrom": {"N252–H281": 1.03}}]}}, {"charge": "−1", "formation_energy_eV": {"HSE06": 2.15, "HISS": 2.3, "r²SCAN": 1.81}, "in_HSE06": {"net_spin_moment_mu_B": 0, "atoms": [{"atom": "H281", "bonds_angstrom": {"Si209": 1.471}, "iao_charge": -0.21}, {"atom": "Si209", "bonds_angstrom": {"H281": 1.471, "N220": 1.73, "N252": 1.743, "N260": 1.766}, "bond_angles_degrees": [95.1, 97.1, 106.0, 109.1, 109.5, 136.1], "iao_charge": 1.29, "iao_charge_in_the_clean_stack": 1.47}, {"atom": "N234", "bonds_angstrom": {"Si193": 1.672, "Si201": 1.675}, "bond_angles_degrees": [122.4], "iao_charge": -1.17, "iao_charge_in_the_clean_stack": -1.08}], "new_bonds_angstrom": {"Si209–H281": 1.47}, "broken_bonds_angstrom": {"Si209–N234": 2.77}, "largest_move_of_a_host_atom_angstrom": {"within 5 Å": 0.82, "beyond": 0.17}, "included_correction_for_periodic_images_eV": 0.11, "near_atoms_angstrom": {"N139": [1.14, -0.4, -0.36], "H140": [0.68, -1.27, -0.63], "H281": [-1.09, -1.12, 0.22], "Si209": [-1.99, -0.03, 0.63], "N220": [-1.52, 1.43, -0.16], "Si217": [1.82, -0.49, 1.19], "Si205": [1.7, 0.71, -1.51], "Si186": [-1.29, 1.22, -1.86], "N252": [-1.44, 0.1, 2.28], "N242": [1.47, 0.94, 2.15], "N225": [0.38, 1.55, -2.36], "N247": [1.07, -1.75, 2.03], "N237": [-1.65, -0.45, -2.4], "Si214": [-0.41, -1.2, 2.75], "Si183": [1.8, 2.28, 1.06], "N259": [2.57, 1.73, -0.44], "Si178": [-1.1, 2.98, 0.58], "N260": [-3.42, -0.69, -0.18], "N234": [-3.99, 1.28, 2.03], "Si201": [-4.93, 2.32, 1.11], "Si193": [-4.06, 1.26, 3.7]}}, "change of HSE06's formation energy in a cell of twice the area, eV": 0.0, "higher_forms_without_the_electronic_search": {"r²SCAN": [{"eV_higher": 0.58, "net_spin_moment_mu_B": 0, "new_bonds_angstrom": {"Si183–H281": 1.47, "Si218–H281": 1.53}}, {"eV_higher": 0.64, "net_spin_moment_mu_B": 0, "new_bonds_angstrom": {"Si214–H281": 1.53}}, {"eV_higher": 0.93, "net_spin_moment_mu_B": 0, "new_bonds_angstrom": {"Si182–H281": 1.43}, "broken_bonds_angstrom": {"Si182–N252": 3.28}}, {"eV_higher": 1.14, "net_spin_moment_mu_B": 0, "new_bonds_angstrom": {"Si183–H281": 1.49}}, {"eV_higher": 1.4, "net_spin_moment_mu_B": 0, "new_bonds_angstrom": {"Si182–H281": 1.56, "Si209–H281": 1.7}}]}}], "charges_tried_and_not_held": {"r²SCAN": {"0": "an electron lay in the stack's own empty states, wholly or in part"}}, "agreement_of_the_functionals": {"formation_energies_of_one_sign": "2 of 2"}, "run_times": ["r²SCAN relaxation in our DFT code, 26 runs (280 to 281 atoms): 68 to 559 s each on 16 vCPUs (AMD EPYC, Intel Xeon).", "search of the defect's forms with the learned potential PET-MAD, 2 runs (281 atoms): 452 to 459 s each on 16 vCPUs (AMD EPYC, Intel Xeon).", "r²SCAN single point with a search for lower states in our DFT code, 3 runs (280 to 281 atoms): 126 to 168 s each on 16 vCPUs (AMD EPYC, Intel Xeon).", "r²SCAN rough single points on the proposed forms in our DFT code, 6 runs (281 atoms): 72 to 238 s each on 16 vCPUs (AMD EPYC, Intel Xeon, Intel Xeon 6975P-C).", "relaxations with a learned potential, and not DFT, 4 runs (281 atoms): 5 to 16 s each on one shared H100.", "HSE06 relaxation in our DFT code, 3 runs (280 to 281 atoms): 313 to 586 s each on 16 vCPUs (AMD EPYC, AMD EPYC 9755, Intel Xeon).", "HSE06 single point with a search for lower states in our DFT code (280 atoms): 31 s on one H200.", "HSE06 single point with a search for lower states in our DFT code, 2 runs (281 atoms): 32 to 33 s each on one H100.", "HISS single point with a search for lower states in our DFT code, 2 runs (281 atoms): 863 to 1,106 s each on 32 vCPUs (AMD EPYC, Intel Xeon).", "HISS single point with a search for lower states in our DFT code (280 atoms): 64 s on one H200.", "TASK single point with a search for lower states in our DFT code, 3 runs (280 to 281 atoms): 109 to 326 s each on 16 vCPUs (AMD EPYC, Intel Xeon).", "HSE06 relaxation in our DFT code (560 atoms): 37 s on one H200.", "HSE06 relaxation in our DFT code, 2 runs (561 atoms): 42 to 47 s each on one H100."]}